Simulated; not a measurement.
{"formula": "NiIrPt2", "space_group": "Cmmm", "property": "Mössbauer parameters", "of": {"nucleus": "193Ir"}, "method": {"name": "r²SCAN", "program": "dft", "known_error": "These runs use the DFT code's usual PAW data, as the ground state did."}, "notes": ["The hyperfine field rests on the calculated magnetic order, leaves out its orbital and dipolar parts, which can be as large, and isn't given as a value. It has hardly been tested at this nucleus, and may be several times off.", "Spin–orbit coupling is left out, which can move the gradients at and beside Ir and Pt. In our tests it moved some heavy elements' by next to nothing, and Bi's in Bi₂Se₃ by over half.", "The gradients are those of the magnetic state, whose order, uneven filling of the orbitals or slight distortion can give a site a gradient or an asymmetry that the structure's symmetry forbids.", "The remaining notes are on the crystal's structure and ground state.", "r²SCAN can give a metal moments that are too large, or that the real one lacks, and can choose the wrong order."], "structure": {"cell": {"a": 5.4, "b": 7.689, "c": 2.714}, "sites": [["Ni", "2a", 0, 0, 0], ["Ir", "2b", 0.5, 0, 0], ["Pt", "4f", 0.25, 0.25, 0.5]], "relaxed_in": "r²SCAN", "starting_structure": "a calculated one from the Alexandria database"}, "values": {"sites": {"Ir": {"isomer_shift_mm_per_s": -0.11, "quadrupole_splitting_mm_per_s": 0.44, "Vzz_1e21_V_per_m2": 2.61, "asymmetry": 0.77, "Vzz_axis": "along c (towards a neighbouring Ir)", "contact_hyperfine_field_T": null}}}, "ground_state": {"method": "r²SCAN", "program": "dft", "energy_above_hull_meV_per_atom": 46, "magnetic_order": "ferromagnetic"}, "notes_on_the_results": {"notes": ["The parameters are for atoms at rest. Velocities are for the γ ray of 73 keV. The splitting has the sign of eQVzz, for the ground level's tabulated quadrupole moment Q of +751 mb (Stone, IAEA, INDC(NDS)-0833, 2021).", "At Ir, a coarser mesh of k-points changes the quadrupole splitting by 0.02 mm/s.", "At Ir the calculation gives a contact hyperfine field of −16.0 T, counted as positive along the crystal's net spin moment.", "By Löwdin's projections in the DFT code, Ir's d orbitals hold 7.95 electrons, and dxy + dx²−y² − (dxz + dyz)/2 − dz² is +0.13, with z along the axis of Vzz. These counts move charge from anions to cations, so they compare only between sites with like neighbours, and to about 0.03 electron. A positive imbalance makes Vzz more positive, but uneven p orbitals, which aren't counted, often outweigh it.", "The isomer shift is against Ir metal, from the density at the nucleus by a straight line that is fitted to the measured shifts of 7 sites. So few sites make the known error itself unsure, and five of them are complex ions, which we calculated in salts of our own choice."]}, "run_times": {"this_property": ["r²SCAN single point with electric field gradients (4 atoms, 17,400 k-points, spin-polarised): 79 s on 16 vCPUs (Intel Xeon).", "r²SCAN single point with electric field gradients on a coarser k-mesh as a check (4 atoms, 6,750 k-points, spin-polarised): 80 s on 16 vCPUs (Intel Xeon).", "r²SCAN single point (4 atoms, 3,672 k-points, spin-polarised): 2.1 min on 16 vCPUs (Intel Xeon).", "Together these used 76 vCPU-minutes."]}}